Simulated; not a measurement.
{"formula": "CsAgPb2Cl6", "space_group": "P1", "property": "orbital make-up of the electronic states", "method": {"name": "r²SCAN+rVV10, with Löwdin's projections of the states", "program": "our DFT code", "known_error": "In our tests on 61 crystals, our DFT code and VASP agreed within 0.05 eV on a centre and 1 point on a share nine times in ten, but another choice of orbitals often changes a share by 10 to 60% of itself, and typically moves a centre by 0.1 eV, or by 0.3 for an early metal's d and 0.7 for a metal's p."}, "notes": ["Our DFT code projects the states on free atoms' orbitals, made orthogonal by Löwdin's method, and our own script averages over energy, so counts and shares are approximate.", "A shell's centre is the mean energy of the middle 80% of its filled states, over all its element's atoms, and its marks are the means around their 10% and 90% points. Its count includes its share of the bonds, so a formally empty shell has one too.", "Energies are from the valence-band top, and states are counted down to −12 eV, or −17 for Cs 5p, Pb 6s, Pb 6p and Cl 3p. A shell may have gaps between its marks, so its centre is a mean and needn't be a level. Weight in a distant band can pull a mark far out, and the centre too.", "The shares of the highest filled and the lowest empty state are means over any states that are degenerate with them. Those within 0.3 eV can differ, since a flatter band nearby can outweigh that state.", "The rest of the states lies in shells that aren't named, such as most elements' outer s, or in no orbital, as between the atoms. Most metals' empty p shells aren't projected on, so their neighbours' counts and shares take in part of that weight.", "The empty d shell of Cs isn't projected on, so the other atoms' shares take in part of that weight.", "These states are calculated without spin–orbit coupling, which would split Cs 5p and Pb 6p.", "The remaining notes are on the crystal's structure and ground state.", "r²SCAN+rVV10 puts Cu's and Ag's filled d levels too high, so such a compound's gap is typically 1 to 2 eV too narrow, and can close.", "With spin–orbit coupling a gap in r²SCAN+rVV10 is usually too narrow, so it needn't be nearer the real one than the gap without."], "values": {"filled_shells": {"Cs 5p": {"electrons_per_atom": 6.0, "centre_eV": -7.24, "lower_mark_eV": -7.3, "upper_mark_eV": -7.1}, "Ag 4d": {"electrons_per_atom": 9.9, "centre_eV": -1.65, "lower_mark_eV": -3.2, "upper_mark_eV": -0.5}, "Pb 6s": {"electrons_per_atom": 2.0, "centre_eV": -6.43, "lower_mark_eV": -8.5, "upper_mark_eV": -0.9}, "Pb 6p": {"electrons_per_atom": 1.3, "centre_eV": null, "lower_mark_eV": null, "upper_mark_eV": -1.9}, "Cl 3p": {"electrons_per_atom": 5.5, "centre_eV": -2.36, "lower_mark_eV": -3.9, "upper_mark_eV": -0.9}}, "shares_within_0.3_eV_of_the_valence_band_top_percent": {"Cl 3p": 55, "Ag 4d": 33, "Pb 6s": 10, "Pb 6p": 1, "the rest": 1}, "shares_within_0.3_eV_of_the_conduction_band_bottom_percent": {"Pb 6p": 73, "Cl 3p": 7, "the rest": 19}, "shares_of_the_highest_filled_state_percent": {"Cl 3p": 66, "Pb 6s": 25, "Ag 4d": 8, "Pb 6p": 1, "the rest": 1}, "shares_of_the_lowest_empty_state_percent": {"Pb 6p": 76, "Cl 3p": 4, "the rest": 20}}, "structure": {"cell": {"a": 7.443, "b": 7.199, "c": 7.643, "alpha": 64.84, "beta": 64.96, "gamma": 60.14}, "sites": [["Cs", "1a", 0, 0, 0], ["Ag", "1a", 0.466, 0.5513, 0.4246], ["Pb", "1a", 0.2025, 0.2475, 0.3062], ["Pb", "1a", 0.7143, 0.7484, 0.7741], ["Cl", "1a", 0.0409, 0.4734, 0.9706], ["Cl", "1a", 0.0722, 0.8716, 0.4807], ["Cl", "1a", 0.4064, 0.1564, 0.5971], ["Cl", "1a", 0.4658, 0.5042, 0.0914], ["Cl", "1a", 0.5427, 0.9395, 0.1055], ["Cl", "1a", 0.7671, 0.4641, 0.5648]], "relaxed_in": "r²SCAN+rVV10", "starting_structure": "a calculated one from the Alexandria database"}, "ground_state": {"method": "r²SCAN+rVV10", "program": "our DFT code", "energy_above_hull_meV_per_atom": 77, "magnetic_order": "none"}, "notes_on_the_results": {"notes": ["Part of Pb 6p lies far down, among the s bands, which pull its lower mark down to −14.6 eV, and can pull its centre too, which comes out at −5.01 eV, so neither is given as a value.", "The highest energy at which Cs 5p holds most of the states is −7.11 eV, with no empty range between that and the next filled states."]}, "run_times": {"this_property": ["Our DFT code, r²SCAN+rVV10 single point with density of states (10 atoms, 80 k-points, 810-point k-mesh for the density of states): 2.6 min on 16 vCPUs (Intel Xeon)."]}}